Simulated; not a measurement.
{"formula": "KHF2", "space_group": "I4/mcm", "property": "the electronic and static permittivities, Born charges and optical vibrations at Γ", "method": {"name": "the dielectric response, starting from the crystal as relaxed in HSE06", "program": "our DFT code", "run_in": "HSE06", "as_run": ["Our DFT code calculated the response to a field and the vibrations at Γ by perturbation theory in HSE06, for the relaxed crystal."], "by_quantity": ["birefringence: HSE06, of the electrons alone, at long wavelengths; in size", "refractive index: HSE06, of the electrons alone, at long wavelengths"], "in_general": "Perturbation theory gives the electronic permittivity and, except in most magnets, the Born charges. Where it can't take the ground state's functional, another stands in. Harmonic vibrations give the ions' part. Against measurements, r²SCAN's electronic permittivity was typically 5% off (HSE06's 2%), at worst 31% high or 66% low, and the top frequency 3%. Across 120 crystals, r²SCAN's static permittivity was typically 4% off below 20, and 21% above. Our DFT code gives the electrons' response and force constants. A repeat uses VASP. Our own scripts take slopes where runs give only forces or Berry phases, impose symmetry and sum rules, find the modes, and apply Gonze and Lee's formulas."}, "notes": ["Our DFT code calculated the response to a field and the vibrations at Γ by perturbation theory in HSE06, for the relaxed crystal."], "values": {"electronic_permittivity": 1.81, "static_permittivity": 6.9, "refractive_index": 1.344, "birefringence": 0.024, "lowest_optical_vibration_at_Γ_in_cm⁻¹": 105, "highest_vibration_at_Γ_without_the_longitudinal_shift_in_cm⁻¹": 1383, "highest_vibration_at_Γ_with_the_longitudinal_shift_in_cm⁻¹": 1711}, "structure": {"cell": {"a": 5.69, "c": 6.852}, "sites": [["K", "4a", 0, 0, 0.25], ["H", "4d", 0, 0.5, 0], ["F", "8h", 0.1409, 0.6409, 0]], "relaxed_in": "HSE06", "starting_structure": "a measured one from the Crystallography Open Database"}, "notes_on_the_results": {"notes": ["Electronic permittivity ε∞, with the ions held: 1.83 in the plane of a and b and 1.76 along c, with a mean of 1.81. Well below the gap and above the vibrations, the mean gives a refractive index of 1.344, and the birefringence is 0.024, with the lower index for a field along c.", "Born charges in e, as means over directions: K +1.16, H +0.93 (principal values +0.33, +0.38 and +2.06), F −1.04 (principal values −1.53, −0.83 and −0.76).", "Static permittivity, with the ions free and the cell held: 7.77 in the plane of a and b and 5.26 along c, with a mean of 6.94. Of the 5.13 that the ions add to the mean, 2.85 comes from the vibration at 127 cm⁻¹ (kinetic energy 58% F and 41% K), 1.14 from that at 138 cm⁻¹ (50% K and 49% F) and 0.42 from that at 1383 cm⁻¹ (98% H). The polar vibrations' mean frequency, weighted by what each adds and taken over inverse squares, is 144 cm⁻¹.", "Optical vibrations at Γ, without the longitudinal shift, in cm⁻¹: 105, 105 (×2), 127* (×2), 132 (×2), 134, 138*, 149, 166* (×2), 185, 651, 660, 1255* (×2), 1281*, 1328, 1383* (×2). Those marked * are infrared-active. The lowest one's kinetic energy is 97% F, and the highest one's 98% H. With the field that a long polar wave brings, the highest frequency in any direction is 1711 cm⁻¹."]}, "run_times": {"this_calculation": ["Our DFT code, HSE06 DFPT Γ-point phonons with their ground state (8 atoms, 5×5×5 k-mesh): 3.0 min on 16 vCPUs (AMD EPYC).", "Our DFT code, HSE06 single point (8 atoms, 3×3×3 k-mesh): 4 s on 16 vCPUs (Intel Xeon).", "Our DFT code, HSE06 DFPT permittivity and Born charges with their ground state (8 atoms, 3×3×3 k-mesh): 24 s on 16 vCPUs (AMD EPYC).", "Together these used 55 vCPU-minutes."]}}